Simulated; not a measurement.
{"formula": "LiScPtSi", "space_group": "F-43m", "property": "refractive index and optical absorption", "method": {"name": "r²SCAN by independent particles, moved to HSE06's gap, without excitons, local fields, phonons or spin–orbit coupling", "program": "dft", "known_error": "In our tests on 54 crystals with direct gaps over 1.2 eV, it missed the refractive index measured below the gap by 3% on average, while Abbe numbers were about a quarter too high, and absorption near the edge was often only half the measured."}, "notes": ["The onsets share the error of HSE06's gap. In our tests on nine compounds of Pd, Pt or Ir without moments, none an oxide, fluoride or chloride, HSE06 missed the measured gap by 0.3 eV on average, either way.", "Coordinates of k are in the reciprocal axes of the conventional cell.", "The remaining notes are on the crystal's structure and ground state.", "In an intermetallic compound, boride, carbide or silicide of a transition metal, the gap in r²SCAN can be too wide as well as too narrow."], "caution": "Some of these results are doubtful; see the notes after them.", "structure": {"cell": {"a": 6.177}, "sites": [["Li", "4a", 0, 0, 0], ["Sc", "4c", 0.25, 0.25, 0.25], ["Pt", "4b", 0.5, 0.5, 0.5], ["Si", "4d", 0.75, 0.75, 0.75]], "relaxed_in": "r²SCAN", "starting_structure": "a calculated one from the Open Quantum Materials Database"}, "values": {"refractive_index_at_long_wavelengths": 3.84, "electronic_permittivity": 14.8, "refractive_index_at_589_nm": 5.46, "abbe_number": null, "onset_of_direct_absorption_at_1_per_μm_eV": 2.02, "onset_above_band_gap_eV": 0.46, "onset_of_direct_absorption_at_10_per_μm_eV": 2.04, "direct_absorption_at_589_nm_per_μm": 19, "efficiency_of_an_ideal_solar_cell_0.5_μm_thick_by_direct_absorption_percent": 16.3}, "ground_state": {"method": "r²SCAN", "program": "dft", "energy_above_hull_meV_per_atom": 0, "magnetic_order": "none"}, "notes_on_the_results": {"notes": ["Every transition is moved up by 0.26 eV, which makes the least direct gap 2.02 eV, as in HSE06. The band gap in HSE06 is 1.56 eV, and without phonons nothing is absorbed between the two.", "The transition across r²SCAN's least direct gap, at a point near k = (0.26, 0.26, 0), is allowed: its Kane energy 2|p|²/m is 2.54 eV, as a mean over polarisations.", "Up to 9 eV, the mean ε₂, smoothed by 0.1 eV, has 5 peaks, of which the lowest in energy and the most prominent are 32 at 3.2 eV, 20 at 4.0 eV, 14 at 5.2 eV and 14 at 6.2 eV.", "Light of 589 nm lies above the direct gap, so the index there is the real part of a complex one, which we haven't tested and which can change fast with the wavelength. The index rises by 0.1298 from 656 to 486 nm, for an Abbe number of 34.3, which doesn't count, since the crystal absorbs at or near those wavelengths.", "Sunlight (AM1.5G) offers 26.9 mA/cm² above the band gap of 1.56 eV, of which a film 500 nm thick on a mirror, with no reflection at its front, absorbs 14.2 by direct transitions. With only the radiative loss of a perfect absorber with that gap, a film's efficiency would be 16.3%. With so indirect a gap a real film also absorbs with a phonon's help, as silicon does, and could be far more efficient.", "Spin–orbit coupling, which is left out, narrows the least direct gap by 0.16 eV, and may move the onsets by as much."]}, "run_times": {"this_property": ["HSE06 single point with band energies (4 atoms, 6×6×6 k-mesh, bands at 3 k-points): 5 s on 16 vCPUs (AMD EPYC).", "r²SCAN single point with independent-particle optics (4 atoms, 7×7×7 k-mesh, 42 bands, k·p interpolation between the k-points): 15 s on 4 vCPUs (Intel Xeon).", "r²SCAN single point with independent-particle optics (4 atoms, 7×7×7 k-mesh, 1 k-point for the optics, 17 empty bands): 6 s on 4 vCPUs (Intel Xeon).", "Together these used 2.7 vCPU-minutes."]}}